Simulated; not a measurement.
{"material": "amorphous InTaO₄ on monolayer MoS₂", "family": "amorphous insulators on monolayer channels", "design": {"channel": "MoS2", "host": "In", "guest": "Ta", "share": 0.5, "nitrogen": 0}, "what": "one periodic stack of amorphous InTaO₄ and monolayer MoS₂, with two interfaces", "formula": "In19Mo12Ta19H8O80S24", "method": "A stack is periodic, with one perfect trigonal prismatic sheet of 12 formula units between the two faces of a film of the insulator. The film was melted and quenched alone by the learned potential PET-MAD, with every mass set to 25 u, and four hydrogens on each face, which extra anions balance (two H₂O in an oxide). Restraints kept it within 21 Å, the anions apart, and each hydrogen on an anion near its face. That potential, with D3's dispersion, laid the sheet on the film and set the stack's height. Then r²SCAN+rVV10 relaxed its atoms for up to about eight steps at Γ, and r²SCAN at one other k-point lined up the sheet and the film's middle by the potentials at their atoms. The insulator's edges are medians over 6 cells of the glass alone, which PET-MAD quenched and r²SCAN relaxed. They are from PBE0 with 1/ε∞ of exact exchange, in one snapshot of PET-MAD's zero-point and 300 K vibrations. The sheet is cut from the 2H crystal, as r²SCAN+rVV10 relaxes that. Its edges are the free sheet's in HSE06, each moved as spin–orbit coupling moves r²SCAN's. The code is our DFT code, but for the crystal, the spin–orbit shifts and the glass's ε∞, which are VASP's.", "check_against_measurements": {"summary": "This method failed its check, against 20 barriers for holes by photoemission on MoS₂ and WS₂ of one or more layers. A change of insulator was 1.31 eV off (root mean square), where 0.5 was allowed and predicting no change gives 1.28. The values were 1.0 eV off, and the worst, one each of TiO₂ and ZnO, 2.5 eV. Three changes of channel on silica were 0.95 eV off, against 0.57. Six conduction edges by internal photoemission were from 0.4 eV too low to 1.4 eV too high. These figures are from before hydrogen was tethered to the anions in the melt. The channel's gap, which the barrier for electrons subtracts, is unchecked, as are the density, the permittivity and the bonds.", "properties": {}}, "caveats": ["The barriers rest on the dipoles of the film's faces, which the potential and the assumed amount of hydrogen set, and the standard errors leave that out. The potential feels no long-range field, and nothing keeps a film unpolarised. So a stack's barriers are for the film's middle, between faces whose own can differ by 2 eV. An insulator that is grown on a sheet may meet it quite differently, and its screening of the sheet's gap isn't included.", "A stack has a gap if r²SCAN gives it over 0.3 eV at its one k-point. The others are averaged in, and the mean is unsound if they are the majority.", "By our own rule, a cell is partly crystallised if its cations' strongest Bragg peak is over half a perfect crystal's. Glassy ones have 0.15 to 0.4 of it, and some lie between.", "The hybrid's gaps of these glasses can miss those of real films by about 2 eV either way. Silica's is 9.9 eV against a measured 8.9 (Afanas'ev and Stesmans, 2000).", "The quick quench leaves defects in some films, such as molecules of water, or silicon with under four anions."], "this_stack": {"electron_barrier_ev": 1.053, "hole_barrier_ev": 1.572, "r2scan_gap_at_one_k_point_ev": 2.081}, "mean_of_all_stacks": {"electron_barrier_ev": 0.655, "hole_barrier_ev": 1.969, "percent_with_a_gap": 100.0}, "partly_crystallised": false, "strongest_bragg_peak_of_the_cations": 0.27, "closest_pair_across_without_hydrogen": {"atoms": "S–O", "angstrom": 2.67}, "hydrogens_on_no_anion": 0, "oxygens_with_two_or_more_hydrogens": 1, "quench_ps": 15.6, "structure_from_learned_potential": {"lattice_angstrom": [[11.0, 0.0, 0.0], [-5.5, 9.526, 0.0], [0.0, 0.0, 24.434]], "sites_fractional": [["Mo", 0.1673, 0.6816, 0.0706], ["S", 0.8339, 0.3478, 0.0053], ["S", 0.8358, 0.3482, 0.1322], ["Mo", 0.3334, 0.0135, 0.0693], ["S", 0.0014, 0.6811, 0.0061], ["S", 0.9984, 0.6806, 0.1339], ["Mo", 0.1677, 0.1817, 0.0691], ["S", 0.8336, 0.847, 0.0054], ["S", 0.8322, 0.847, 0.1323], ["Mo", 0.3336, 0.5151, 0.0699], ["S", 0.0014, 0.1821, 0.0051], ["S", 0.0012, 0.1842, 0.1314], ["Mo", 0.5003, 0.8481, 0.07], ["S", 0.1679, 0.5176, 0.0066], ["S", 0.1669, 0.5144, 0.1337], ["Mo", 0.5002, 0.3473, 0.0691], ["S", 0.1672, 0.0139, 0.0056], ["S", 0.1668, 0.0149, 0.1328], ["Mo", 0.6667, 0.6812, 0.0692], ["S", 0.3343, 0.3486, 0.0059], ["S", 0.334, 0.3478, 0.1332], ["Mo", 0.8335, 0.0142, 0.0689], ["S", 0.5001, 0.6819, 0.0067], ["S", 0.5011, 0.6819, 0.1334], ["Mo", 0.6675, 0.1811, 0.0691], ["S", 0.3331, 0.8468, 0.0065], ["S", 0.3344, 0.8492, 0.1336], ["Mo", 0.8337, 0.514, 0.0691], ["S", 0.5001, 0.1804, 0.0055], ["S", 0.4998, 0.1803, 0.1326], ["Mo", 0.9995, 0.8471, 0.0695], ["S", 0.6665, 0.515, 0.0058], ["S", 0.6669, 0.5142, 0.1325], ["Mo", 0.0018, 0.35, 0.0685], ["S", 0.666, 0.0137, 0.0057], ["S", 0.6687, 0.0156, 0.1333], ["O", 0.1241, 0.0539, 0.3186], ["O", 0.4419, 0.0258, 0.3078], ["Ta", 0.2877, 0.2362, 0.6577], ["O", 0.0408, 0.5601, 0.2773], ["O", 0.4092, 0.238, 0.7124], ["In", 0.8519, 0.5452, 0.2683], ["O", 0.7022, 0.0035, 0.8245], ["Ta", 0.7692, 0.6515, 0.6548], ["In", 0.7937, 0.567, 0.3961], ["O", 0.3104, 0.5124, 0.9062], ["O", 0.4077, 0.6852, 0.5576], ["Ta", 0.5176, 0.4682, 0.3075], ["O", 0.5634, 0.7902, 0.3454], ["O", 0.3812, 0.5044, 0.2904], ["Ta", 0.9446, 0.9117, 0.4912], ["O", 0.578, 0.7724, 0.4621], ["Ta", 0.5836, 0.0998, 0.4546], ["O", 0.8626, 0.5149, 0.7864], ["O", 0.5893, 0.3089, 0.7881], ["O", 0.1713, 0.6017, 0.4914], ["O", 0.5155, 0.6591, 0.7725], ["O", 0.6318, 0.5181, 0.7058], ["O", 0.2684, 0.3814, 0.7091], ["Ta", 0.8431, 0.121, 0.764], ["O", 0.1705, 0.5436, 0.6022], ["O", 0.0762, 0.3735, 0.4232], ["O", 0.0395, 0.0049, 0.5578], ["Ta", 0.3847, 0.2531, 0.8052], ["In", 0.4675, 0.0851, 0.5722], ["O", 0.6933, 0.0356, 0.4111], ["O", 0.6733, 0.5654, 0.2624], ["O", 0.4018, 0.4167, 0.6217], ["O", 0.0573, 0.4669, 0.7106], ["O", 0.3216, 0.7032, 0.2686], ["O", 0.0086, 0.182, 0.7222], ["In", 0.1326, 0.9065, 0.6104], ["O", 0.9174, 0.4922, 0.5426], ["O", 0.7511, 0.2015, 0.7206], ["O", 0.6432, 0.711, 0.6328], ["O", 0.386, 0.1689, 0.8651], ["O", 0.8868, 0.79, 0.7036], ["O", 0.9612, 0.2829, 0.8062], ["In", 0.1292, 0.232, 0.3914], ["O", 0.4111, 0.9289, 0.4294], ["O", 0.3263, 0.2591, 0.3973], ["In", 0.4004, 0.837, 0.3417], ["O", 0.468, 0.276, 0.2958], ["O", 0.1636, 0.7541, 0.6614], ["O", 0.5127, 0.9239, 0.6257], ["O", 0.5798, 0.5155, 0.3819], ["O", 0.5563, 0.2013, 0.3886], ["O", 0.0876, 0.8225, 0.7707], ["In", 0.6457, 0.3274, 0.7044], ["O", 0.7063, 0.5043, 0.4743], ["In", 0.2718, 0.4446, 0.5662], ["O", 0.2856, 0.8805, 0.5691], ["O", 0.3221, 0.1361, 0.6034], ["O", 0.2656, 0.6596, 0.3871], ["Ta", 0.9712, 0.414, 0.4773], ["O", 0.8722, 0.227, 0.617], ["In", 0.0224, 0.6356, 0.7312], ["Ta", 0.3091, 0.74, 0.6204], ["O", 0.894, 0.9668, 0.7875], ["Ta", 0.3852, 0.5443, 0.8326], ["O", 0.1259, 0.0305, 0.6762], ["O", 0.7163, 0.9666, 0.7093], ["O", 0.3591, 0.4463, 0.4892], ["O", 0.8302, 0.7987, 0.419], ["O", 0.9749, 0.5533, 0.4185], ["Ta", 0.7132, 0.4896, 0.8284], ["Ta", 0.0446, 0.9552, 0.7481], ["O", 0.7338, 0.1432, 0.2994], ["O", 0.77, 0.6771, 0.8395], ["O", 0.9285, 0.0183, 0.2254], ["O", 0.1996, 0.1015, 0.7814], ["O", 0.9077, 0.717, 0.3305], ["O", 0.6897, 0.5116, 0.5878], ["O", 0.2371, 0.5556, 0.796], ["Ta", 0.6916, 0.0647, 0.6521], ["O", 0.8743, 0.0411, 0.4988], ["O", 0.0111, 0.7754, 0.4922], ["O", 0.0607, 0.0299, 0.4297], ["O", 0.7806, 0.9873, 0.5997], ["In", 0.6972, 0.8043, 0.8129], ["In", 0.3623, 0.6307, 0.4626], ["O", 0.2587, 0.3439, 0.8142], ["Ta", 0.9581, 0.1403, 0.5688], ["In", 0.4717, 0.5746, 0.6906], ["O", 0.507, 0.4549, 0.8345], ["O", 0.1308, 0.2402, 0.6087], ["O", 0.7761, 0.7625, 0.5254], ["In", 0.0761, 0.4887, 0.3499], ["O", 0.5273, 0.7252, 0.8721], ["O", 0.6948, 0.3245, 0.2379], ["O", 0.0645, 0.2972, 0.3226], ["In", 0.9052, 0.1232, 0.287], ["Ta", 0.8231, 0.6027, 0.5367], ["O", 0.9305, 0.7279, 0.6006], ["O", 0.1661, 0.8842, 0.3816], ["O", 0.592, 0.0239, 0.5224], ["Ta", 0.6928, 0.8701, 0.3992], ["Ta", 0.6243, 0.2219, 0.3121], ["O", 0.8476, 0.5085, 0.6717], ["In", 0.3258, 0.0965, 0.3538], ["In", 0.1762, 0.7639, 0.4463], ["In", 0.6228, 0.8159, 0.5554], ["O", 0.8636, 0.9715, 0.3484], ["Ta", 0.9984, 0.8993, 0.3612], ["In", 0.965, 0.4421, 0.6273], ["O", 0.7879, 0.2771, 0.4635], ["O", 0.4954, 0.1963, 0.4943], ["O", 0.7626, 0.4089, 0.3382], ["In", 0.4849, 0.3666, 0.4566], ["Ta", 0.1269, 0.3776, 0.7571], ["O", 0.6111, 0.1918, 0.6369], ["O", 0.3742, 0.6883, 0.679], ["O", 0.0327, 0.314, 0.5273], ["O", 0.73, 0.4168, 0.8964], ["H", 0.2186, 0.6584, 0.2624], ["H", 0.6264, 0.337, 0.2179], ["H", 0.0156, 0.0203, 0.2328], ["H", 0.3439, 0.6249, 0.2738], ["H", 0.2257, 0.4232, 0.9104], ["H", 0.6146, 0.0004, 0.831], ["H", 0.5293, 0.7273, 0.9115], ["H", 0.661, 0.3207, 0.9045]]}, "structure_after_r2scan": {"lattice_angstrom": [[11.0, 0.0, 0.0], [-5.5, 9.526, 0.0], [0.0, 0.0, 24.434]], "sites_fractional": [["Mo", 0.0853, 0.597, 0.0806], ["S", 0.7521, 0.2638, 0.0141], ["S", 0.7533, 0.2596, 0.1405], ["Mo", 0.2515, 0.9302, 0.0796], ["S", 0.9187, 0.5979, 0.0169], ["S", 0.9156, 0.5953, 0.1443], ["Mo", 0.085, 0.0971, 0.0798], ["S", 0.752, 0.7637, 0.0162], ["S", 0.7514, 0.7656, 0.1442], ["Mo", 0.2526, 0.4307, 0.0799], ["S", 0.9186, 0.0955, 0.0151], ["S", 0.9187, 0.0996, 0.1437], ["Mo", 0.4182, 0.7636, 0.0806], ["S", 0.0876, 0.4331, 0.0155], ["S", 0.085, 0.4291, 0.1436], ["Mo", 0.4169, 0.2623, 0.0784], ["S", 0.084, 0.9295, 0.0161], ["S", 0.0859, 0.9315, 0.144], ["Mo", 0.5857, 0.5977, 0.0804], ["S", 0.2504, 0.2637, 0.0152], ["S", 0.2523, 0.2634, 0.1434], ["Mo", 0.7518, 0.9307, 0.0799], ["S", 0.4205, 0.5985, 0.0173], ["S", 0.4187, 0.5969, 0.1445], ["Mo", 0.5847, 0.0959, 0.0781], ["S", 0.2515, 0.7628, 0.0162], ["S", 0.2515, 0.7646, 0.1439], ["Mo", 0.7506, 0.4285, 0.0791], ["S", 0.4168, 0.0955, 0.0146], ["S", 0.4198, 0.0977, 0.1429], ["Mo", 0.9175, 0.7642, 0.0807], ["S", 0.5847, 0.4312, 0.0152], ["S", 0.5812, 0.4268, 0.142], ["Mo", 0.9201, 0.2639, 0.078], ["S", 0.5841, 0.9275, 0.0155], ["S", 0.5854, 0.932, 0.1437], ["O", 0.1706, 0.0997, 0.3222], ["O", 0.4632, 0.064, 0.3104], ["Ta", 0.2981, 0.2517, 0.6574], ["O", 0.0823, 0.6043, 0.2743], ["O", 0.4238, 0.2502, 0.711], ["In", 0.8868, 0.5814, 0.2632], ["O", 0.7176, 0.0199, 0.8196], ["Ta", 0.7885, 0.6635, 0.651], ["In", 0.8268, 0.5947, 0.3905], ["O", 0.3251, 0.5308, 0.9071], ["O", 0.4318, 0.7061, 0.5547], ["Ta", 0.5542, 0.5154, 0.3023], ["O", 0.6131, 0.8343, 0.3439], ["O", 0.4071, 0.5409, 0.2893], ["Ta", 0.9798, 0.9377, 0.4831], ["O", 0.6057, 0.8073, 0.4617], ["Ta", 0.6209, 0.1568, 0.4532], ["O", 0.8816, 0.5363, 0.7835], ["O", 0.6108, 0.3315, 0.7852], ["O", 0.1969, 0.6285, 0.487], ["O", 0.5293, 0.6724, 0.7723], ["O", 0.6489, 0.5325, 0.7021], ["O", 0.2877, 0.3994, 0.7089], ["Ta", 0.8595, 0.1353, 0.7583], ["O", 0.1947, 0.5622, 0.5982], ["O", 0.1091, 0.4006, 0.4158], ["O", 0.0617, 0.0279, 0.5521], ["Ta", 0.4007, 0.269, 0.7998], ["In", 0.4837, 0.1134, 0.568], ["O", 0.6917, 0.0634, 0.4059], ["O", 0.7047, 0.6048, 0.2543], ["O", 0.4178, 0.4327, 0.6214], ["O", 0.0785, 0.4856, 0.7083], ["O", 0.3598, 0.7463, 0.2669], ["O", 0.0283, 0.2006, 0.7187], ["In", 0.1504, 0.9244, 0.6068], ["O", 0.9455, 0.5143, 0.5375], ["O", 0.7693, 0.2184, 0.7155], ["O", 0.6628, 0.7259, 0.6305], ["O", 0.3971, 0.1683, 0.8547], ["O", 0.9069, 0.8008, 0.7005], ["O", 0.9744, 0.2974, 0.8021], ["In", 0.1547, 0.2522, 0.3794], ["O", 0.4123, 0.982, 0.4229], ["O", 0.3533, 0.288, 0.3964], ["In", 0.4449, 0.8788, 0.3395], ["O", 0.5104, 0.3283, 0.2902], ["O", 0.182, 0.7691, 0.6574], ["O", 0.5336, 0.941, 0.6208], ["O", 0.6129, 0.551, 0.3772], ["O", 0.5903, 0.2527, 0.387], ["O", 0.11, 0.8422, 0.768], ["In", 0.6636, 0.3428, 0.7017], ["O", 0.7386, 0.531, 0.468], ["In", 0.2962, 0.4627, 0.5632], ["O", 0.3084, 0.9043, 0.5674], ["O", 0.3378, 0.1579, 0.602], ["O", 0.3064, 0.6984, 0.3846], ["Ta", 0.0097, 0.4459, 0.4717], ["O", 0.89, 0.2466, 0.609], ["In", 0.042, 0.6544, 0.7277], ["Ta", 0.3326, 0.7607, 0.6169], ["O", 0.9073, 0.98, 0.7827], ["Ta", 0.4012, 0.5572, 0.8333], ["O", 0.1378, 0.0444, 0.6722], ["O", 0.7402, 0.9869, 0.7019], ["O", 0.3932, 0.4807, 0.4873], ["O", 0.8612, 0.8329, 0.4116], ["O", 0.0078, 0.5792, 0.413], ["Ta", 0.7338, 0.5081, 0.827], ["Ta", 0.0598, 0.9691, 0.7446], ["O", 0.7405, 0.1639, 0.2905], ["O", 0.7851, 0.694, 0.8374], ["O", 0.937, 0.9682, 0.2682], ["O", 0.21, 0.124, 0.7754], ["O", 0.9196, 0.7404, 0.3235], ["O", 0.7122, 0.5323, 0.5821], ["O", 0.2539, 0.57, 0.7959], ["Ta", 0.7108, 0.0847, 0.6453], ["O", 0.8944, 0.0571, 0.4902], ["O", 0.0374, 0.7955, 0.4893], ["O", 0.1014, 0.0547, 0.4264], ["O", 0.7988, 0.0065, 0.5915], ["In", 0.7117, 0.8207, 0.8113], ["In", 0.3904, 0.6594, 0.4607], ["O", 0.2735, 0.3587, 0.8144], ["Ta", 0.978, 0.1591, 0.5617], ["In", 0.4896, 0.5917, 0.6898], ["O", 0.5221, 0.467, 0.8341], ["O", 0.146, 0.2582, 0.6055], ["O", 0.8053, 0.782, 0.5182], ["In", 0.1149, 0.5204, 0.3433], ["O", 0.547, 0.7398, 0.8722], ["O", 0.7251, 0.3637, 0.2355], ["O", 0.0841, 0.3238, 0.3122], ["In", 0.9112, 0.1433, 0.2863], ["Ta", 0.8495, 0.6244, 0.5317], ["O", 0.9507, 0.7466, 0.5975], ["O", 0.1576, 0.8876, 0.3726], ["O", 0.6102, 0.0627, 0.5174], ["Ta", 0.7274, 0.9153, 0.4023], ["Ta", 0.643, 0.2583, 0.3085], ["O", 0.8667, 0.5228, 0.6679], ["In", 0.3424, 0.1016, 0.3706], ["In", 0.1991, 0.7909, 0.4389], ["In", 0.6494, 0.8193, 0.5537], ["O", 0.9098, 0.0471, 0.3625], ["Ta", 0.0112, 0.9313, 0.3476], ["In", 0.9894, 0.4618, 0.6236], ["O", 0.8174, 0.3093, 0.4591], ["O", 0.5196, 0.2382, 0.4928], ["O", 0.8008, 0.4395, 0.3332], ["In", 0.5162, 0.4055, 0.4497], ["Ta", 0.1437, 0.3955, 0.7564], ["O", 0.628, 0.2099, 0.6333], ["O", 0.3969, 0.7099, 0.6761], ["O", 0.0601, 0.3338, 0.52], ["O", 0.7616, 0.4482, 0.8964], ["H", 0.2551, 0.7022, 0.2622], ["H", 0.6579, 0.3857, 0.2195], ["H", 0.0054, 0.995, 0.2391], ["H", 0.3789, 0.6654, 0.2714], ["H", 0.239, 0.4435, 0.913], ["H", 0.635, 0.0242, 0.8294], ["H", 0.5487, 0.7428, 0.9116], ["H", 0.7626, 0.3615, 0.9009]]}, "definitions": "The barrier for holes is the channel's valence edge less the insulator's, and that for electrons is the insulator's conduction edge less the channel's. By our own rule, the glass's valence edge passes over one filled level for every 20 anions, which in oxides usually puts it 0.2 to 0.7 eV under the highest, and with nitrogen can put it further. Its conduction edge passes over up to as many empty levels that are spread over fewer than ten atoms.", "run_times": ["r²SCAN and HSE06 on the channel in our DFT code, 2 runs (3 to 12 atoms): 8 to 30 s each on 16 vCPUs (AMD EPYC, Intel Xeon).", "melt, quench and vibrations of the glass with PET-MAD, 6 runs (108 atoms): 1,815 to 2,124 s each on 4 vCPUs (AMD EPYC).", "r²SCAN relaxation of the glass in our DFT code, 6 runs (108 atoms): 241 to 476 s each on 16 vCPUs (AMD EPYC).", "levels of the glass in our DFT code, once with HSE06 and twice with dielectric-dependent PBE0, 6 runs (108 atoms): 308 to 527 s each on 16 vCPUs (AMD EPYC, Intel Xeon).", "melt and quench of the film with PET-MAD, 16 runs (126 atoms): 1,960 to 2,379 s each on 4 vCPUs (AMD EPYC).", "relaxation of the sheet on the film with PET-MAD and D3, 16 runs (162 atoms): 306 to 633 s each on 4 vCPUs (AMD EPYC, Intel Xeon).", "r²SCAN+rVV10 relaxation of the stack in our DFT code, 16 runs (162 atoms): 56 to 187 s each on 16 vCPUs (AMD EPYC, Intel Xeon)."]}